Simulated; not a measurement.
{"series": "The resistivity of foreign atoms between the sites of Mo5Si3", "what_changes": "the foreign element", "about": "These values are gathered from the members' own records, and the series may have further members that aren't given here. A pair of members is compared in the methods that have both. The methods disagree on it if two put it in opposite orders, each by more than any stated margin, and it's otherwise too close to tell if one is within that margin. Signs are counted likewise. A percentage is null where the mean size is within the margin. Agreement between methods doesn't show that they're right.", "quantities": [{"quantity": "the added resistivity in the dilute limit, in µΩ·cm per at.%, as a mean over directions", "methods_and_checks": ["The cold residual resistivity of a lone relaxed defect, by plane-wave PAW DFT, with no spin–orbit coupling. This method passed its lab check on elemental metals. The main method differed from the measured residual resistivities of 67 solutes and vacancies, in 12 elemental metals, by 30% on average, where our limit for passing is 35%. The 6 vacancies were off by a factor of 1.6 on average (5 too high), and the 12 solutes in cobalt by a factor of 1.6 on average (11 too low). The worst was a magnetic solute, too low by a factor of 4.9 in r²SCAN, but within a quarter in three other functionals. The main method differed from 6 less certain values, among them Ru's only two, by a factor of 2.3 on average. We found no measurement for Rh, Ir or a compound."], "members": [{"member": "C", "r²SCAN": 32.4, "PBEsol": 33.9, "RPBE": 34.3, "LAK": 33.2}, {"member": "N", "r²SCAN": 37.0, "PBEsol": 38.1, "RPBE": 38.9, "LAK": 35.7}, {"member": "Cl", "note": "A host atom has moved 0.81 Å from its site, so the name says only how the defect began, and the method is less reliable for it.", "r²SCAN": 63.0, "PBEsol": 61.4, "RPBE": 63.4, "LAK": 74.7}], "agreement": {"margin": 0.1, "all methods": {"on_each_member's_sign": {"agree": 3, "disagree": 0}, "on_each_pair's_order": {"agree": 3, "disagree": 0}}, "PBEsol against r²SCAN": {"on_each_member's_sign": {"agree": 3, "disagree": 0}, "on_each_pair's_order": {"agree": 3, "disagree": 0}, "mean_difference": 0.333, "mean_absolute_difference_as_percent_of_the_mean_size": 3.2, "mean_absolute_difference_in_changes_between_members_as_percent_of_their_mean_size": 10.1}, "RPBE against r²SCAN": {"on_each_member's_sign": {"agree": 3, "disagree": 0}, "on_each_pair's_order": {"agree": 3, "disagree": 0}, "mean_difference": 1.4, "mean_absolute_difference_as_percent_of_the_mean_size": 3.2, "mean_absolute_difference_in_changes_between_members_as_percent_of_their_mean_size": 4.9}, "LAK against r²SCAN": {"on_each_member's_sign": {"agree": 3, "disagree": 0}, "on_each_pair's_order": {"agree": 3, "disagree": 0}, "mean_difference": 3.73, "mean_absolute_difference_as_percent_of_the_mean_size": 10.4, "mean_absolute_difference_in_changes_between_members_as_percent_of_their_mean_size": 42.5}}}]}